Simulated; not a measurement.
{"series": "added HX (0.7 per nm², or 1/6 for each (1×1) cell of the unreconstructed face), on Ge(110), with one H on each top Ge atom", "what_changes": "the halogen X", "about": "These values are gathered from the members' own records, and the series may have further members that aren't given here. A pair of members is compared in the methods that have both. The methods disagree on it if two put it in opposite orders, each by more than any stated margin, and it's otherwise too close to tell if one is within that margin. Signs are counted likewise. A percentage is null where the mean size is within the margin. Agreement between methods doesn't show that they're right.", "quantities": [{"quantity": "the mean energy of HX(g) → HX(surface, split or whole), in eV", "methods_and_checks": ["r²SCAN+rVV10, on the lowest structures that a search on learned potentials and DFT's relaxations found. A mean or a change counts from the starting surface. RPBE, rev-vdW-DF2 and HSE06 are single points on the r²SCAN+rVV10 structures and lattice, and of those only rev-vdW-DF2 has dispersion. The cell keeps the untreated lattice, so a modified layer can be strained. Energies have no zero-point, thermal or spin–orbit terms, and none is a barrier. Against measurements, r²SCAN+rVV10 overbound atoms on metals by a mean 12% of their bonds (28% for halogens), where RPBE erred by 5%, and its shifts of levels were off by 38%. Both missed our marks. No binding energy was checked on a semiconductor."], "members": [{"member": "F", "note": "Back bonds broken in the cell: 1. Added atoms that lie beneath a neighbour: 0. Atoms other than H, N, O, S and halogens that lie over 1.2 Å from the starting places that they best match: 1 Ge (up to 1.4 Å). Still whole: 0 of the 1 HF. A whole HF that only dispersion holds didn't count, and would probably be lower.", "r²SCAN+rVV10": 0.13, "RPBE": 0.36, "rev-vdW-DF2": 0.17, "HSE06": 0.33}, {"member": "Cl", "note": "Back bonds broken in the cell: 1. Added atoms that lie beneath a neighbour: 0. Atoms other than H, N, O, S and halogens that lie over 1.2 Å from the starting places that they best match: 1 Ge (up to 1.5 Å). Still whole: 0 of the 1 HCl.", "r²SCAN+rVV10": -0.17, "RPBE": 0.23, "rev-vdW-DF2": -0.15, "HSE06": 0.08}], "agreement": {"margin": 0.03, "all methods": {"on_each_member's_sign": {"agree": 1, "disagree": 1}, "on_each_pair's_order": {"agree": 1, "disagree": 0}}, "RPBE against r²SCAN+rVV10": {"on_each_member's_sign": {"agree": 1, "disagree": 1}, "on_each_pair's_order": {"agree": 1, "disagree": 0}, "mean_difference": 0.315, "mean_absolute_difference_as_percent_of_the_mean_size": 210.0, "mean_absolute_difference_in_changes_between_members_as_percent_of_their_mean_size": 56.7}, "rev-vdW-DF2 against r²SCAN+rVV10": {"on_each_member's_sign": {"agree": 2, "disagree": 0}, "on_each_pair's_order": {"agree": 1, "disagree": 0}, "mean_difference": 0.03, "mean_absolute_difference_as_percent_of_the_mean_size": 20.0, "mean_absolute_difference_in_changes_between_members_as_percent_of_their_mean_size": 6.7}, "HSE06 against r²SCAN+rVV10": {"on_each_member's_sign": {"agree": 1, "disagree": 1}, "on_each_pair's_order": {"agree": 1, "disagree": 0}, "mean_difference": 0.225, "mean_absolute_difference_as_percent_of_the_mean_size": 150.0, "mean_absolute_difference_in_changes_between_members_as_percent_of_their_mean_size": 16.7}}}, {"quantity": "the rise of the vacuum level over the slab's inside, in eV", "methods_and_checks": ["r²SCAN+rVV10, on the lowest structures that a search on learned potentials and DFT's relaxations found. A mean or a change counts from the starting surface. RPBE, rev-vdW-DF2 and HSE06 are single points on the r²SCAN+rVV10 structures and lattice, and of those only rev-vdW-DF2 has dispersion. The cell keeps the untreated lattice, so a modified layer can be strained. Energies have no zero-point, thermal or spin–orbit terms, and none is a barrier. Against measurements, r²SCAN+rVV10 overbound atoms on metals by a mean 12% of their bonds (28% for halogens), where RPBE erred by 5%, and its shifts of levels were off by 38%. Both missed our marks. No binding energy was checked on a semiconductor. A rebuilt layer's shift of levels depends on the structure that its search ended in, which all the methods share. In 76 such layers a second search moved it by a mean 22% (0.24 eV) in r²SCAN+rVV10, and by up to 2 eV, with a change of sign. It moved 78 plain overlayers' shifts by a mean 4%, and seven of those by 0.05 to 0.5 eV."], "members": [{"member": "F", "RPBE": 0.41, "rev-vdW-DF2": 0.42, "HSE06": 0.45}, {"member": "Cl", "r²SCAN+rVV10": 0.26, "RPBE": 0.25, "rev-vdW-DF2": 0.25, "HSE06": 0.26}]}]}